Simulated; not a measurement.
{"material": "Y₅Ge₃ on InP(001)", "family": "metallic compounds on III–V and II–VI semiconductors", "design": {"semiconductor": "InP", "face": "(001)", "contact": "Y5Ge3"}, "name": "Y₅Ge₃ on InP(001)", "semiconductor": "InP", "semiconductor_face": "(001)", "contact": "Y5Ge3", "contact_structure": "Mn₅Si₃ type", "contact_space_group": "P6_3/mcm", "spin": "none, so any magnetic order is left out", "terminating_element": null, "segregated_element": null, "method": "Periodic cells of alternating semiconductor and contact, each with two interfaces and its own orientation of the contact, which takes the strain. The learned potential PET-MAD chose each cell's endings and arrangement. Our DFT code then relaxed all but the semiconductor's middle in r²SCAN (PAW, 480 eV). A barrier joins r²SCAN's Fermi level to the bulk's HSE06 band edges through the electrostatic potential in that middle, with spin–orbit coupling in the valence edge. It and the interface energy are means of the cell's two interfaces. The interface energy is against the bulk semiconductor and the strained contact, whose strain energy is the learned potential's, at the chemical potentials given, which are in the middle of any range that is left free, and against the pure element for any added atoms. That with no reservoir has each cell at the potentials that favour it least, of those that the two crystals allow. A relaxation has settled once its forces are under 0.12 eV/Å and the next step promises under 0.03 eV, or once they are under 0.35 eV/Å and two steps have gained under 0.03 eV.", "check_against_measurements": {"summary": "This method failed its comparison with measurements on such contacts. Against 47 published barriers of cleanly laid contacts on III–V crystals, nearly all pure metals and two on an antimony-covered face, it was 0.30 eV off (root mean square), and 0.19 eV too low on average. The difference between two contacts on one crystal was 0.22 eV off, which is worse than the 0.17 eV of predicting none, though the difference between two semiconductors under one metal did beat that. These compounds, the ordered alloys and interface energies are unchecked. So these values are this method's, and aren't known to be a real contact's.", "properties": {}}, "notes": ["every interface is clean and at 0 K; the search lets the outer 3 to 4 Å of each crystal mix, which for a reactive metal can take up most or all of the contact, as that may be only 11 Å thick", "the search is short and can miss the lowest arrangement, and the barriers have no image lowering or band bending", "the k-mesh is shifted to leave out the zone's centre, so states at a band's very edge aren't sampled; a negative barrier means that the Fermi level lies in the band, and its size is rough", "VASP supplied the band edges' small steps from the k-mesh to the true extrema, and the spin–orbit shift"], "caution": "Some of these results are doubtful; see the notes after them.", "electron_barrier_eV": 0.2, "hole_barrier_eV": 1.14, "hse06_band_gap_eV": 1.34, "interface_energy_J_per_m2": -0.99, "interface_energy_with_no_reservoir_J_per_m2": -0.07, "values_are": "means over the cells", "cells_without_a_result": 0, "barrier_standard_error_eV": 0.14, "barrier_standard_error_is": "from the 0.14 eV by which such a contact's cells usually scatter", "chemical_potentials_against_the_elements_eV": {"In": -0.38, "P": -0.38, "Y": -0.76, "Ge": -1.27}, "cells": [{"contact_face": "(10-10)", "contact_strains_percent": [-1.8, -2.8], "area_angstrom2": 104.6, "formula": "Ge16In48P55Y39", "electron_barrier_eV": 0.2, "hole_barrier_eV": 1.14, "interface_energy_J_per_m2": -0.99, "rough_electron_barriers_at_the_semiconductors_upper_and_lower_faces_from_the_field_in_its_middle_eV": [0.14, 0.26], "k_mesh": [4, 2, 1], "largest_force_eV_per_angstrom": 0.142, "relaxation_settled": true, "thickest_mixed_layer_angstrom": 4.4, "contact_atoms": 55, "contact_atoms_over_3.6_angstrom_from_the_semiconductors": 22, "structure_from_the_learned_potential": {"lattice_angstrom": [[8.349, 0.0, 0.0], [0.0, 12.523, 0.0], [-2.305, -0.918, 38.327]], "species": ["Y", "Ge", "Y", "Ge", "Ge", "Ge", "Y", "Y", "P", "P", "Y", "Y", "Y", "Y", "Y", "Y", "Y", "P", "P", "P", "P", "Y", "In", "In", "In", "In", "In", "In", "P", "P", "P", "P", "P", "P", "In", "In", "In", "In", "In", "In", "P", "P", "P", "P", "P", "P", "In", "In", "In", "In", "In", "In", "P", "P", "P", "P", "P", "P", "In", "In", "In", "In", "In", "In", "P", "P", "P", "P", "P", "P", "In", "In", "In", "In", "In", "In", "P", "P", "P", "P", "P", "P", "In", "In", "In", "In", "In", "In", "P", "P", "P", "P", "P", "P", "In", "In", "In", "In", "In", "In", "P", "P", "P", "P", "P", "P", "In", "In", "In", "In", "In", "In", "P", "Y", "P", "P", "P", "Y", "Y", "P", "Y", "Y", "Y", "Y", "P", "P", "Y", "Y", "Ge", "Ge", "Y", "Y", "Ge", "Ge", "Y", "Y", "Y", "Y", "Y", "Y", "Y", "Y", "Ge", "Ge", "Ge", "Ge", "Ge", "Ge", "Ge", "Ge", "Y", "Y", "Y", "Y", "Y", "Y", "Y", "Y"], "cartesian_positions_angstrom": [[1.832, 0.309, -15.526], [4.948, 0.242, -15.45], [6.238, 3.439, -15.418], [3.092, 9.95, -15.462], [3.206, 3.564, -15.365], [5.08, 6.458, -15.337], [6.016, 9.691, -15.338], [2.17, 6.743, -15.272], [-0.056, 8.322, -15.212], [0.071, 4.979, -15.143], [7.115, 0.275, -13.444], [7.364, 6.687, -13.312], [0.918, 9.802, -13.214], [0.917, 3.268, -13.256], [3.993, 1.872, -13.21], [3.901, 11.269, -12.916], [4.245, 5.134, -12.807], [1.504, 0.379, -12.816], [6.512, 3.04, -12.671], [6.327, 9.946, -12.587], [2.166, 7.004, -12.504], [4.15, 8.319, -10.9], [6.441, 6.082, -10.395], [2.588, 2.2, -10.431], [1.905, 10.565, -10.339], [5.603, 2.02, -10.346], [1.046, 6.252, -10.268], [7.319, 10.397, -10.216], [6.244, 8.33, -8.919], [6.386, 12.488, -8.983], [2.129, 8.302, -8.89], [1.961, 4.218, -8.927], [2.175, 0.141, -8.894], [6.15, 4.072, -8.853], [4.262, 12.498, -7.439], [4.059, 4.198, -7.395], [4.184, 8.34, -7.32], [0.082, 12.609, -7.425], [-0.084, 4.091, -7.392], [0.008, 8.343, -7.334], [4.175, 2.078, -5.938], [4.175, 6.252, -5.888], [4.182, 10.448, -5.91], [-0.001, 2.079, -5.866], [-0.008, 6.22, -5.928], [0.007, 10.479, -5.941], [6.262, 10.436, -4.428], [6.262, 2.087, -4.428], [6.262, 6.262, -4.428], [2.087, 10.436, -4.428], [2.087, 2.087, -4.428], [2.087, 6.262, -4.428], [6.262, 0.0, -2.952], [6.262, 4.174, -2.952], [6.262, 8.349, -2.952], [2.087, 0.0, -2.952], [2.087, 4.174, -2.952], [2.087, 8.349, -2.952], [0.0, 8.349, -1.476], [0.0, 12.524, -1.476], [0.0, 4.174, -1.476], [4.174, 8.349, -1.476], [4.174, 12.524, -1.476], [4.174, 4.174, -1.476], [0.0, 10.436, 0.0], [0.0, 2.087, 0.0], [0.0, 6.262, 0.0], [4.174, 10.436, 0.0], [4.174, 2.087, 0.0], [4.174, 6.262, 0.0], [2.087, 6.262, 1.476], [2.087, 10.436, 1.476], [2.087, 2.087, 1.476], [6.262, 6.262, 1.476], [6.262, 10.436, 1.476], [6.262, 2.087, 1.476], [2.087, 8.349, 2.952], [2.087, 0.0, 2.952], [2.087, 4.174, 2.952], [6.262, 8.349, 2.952], [6.262, 0.0, 2.952], [6.262, 4.174, 2.952], [4.174, 4.174, 4.428], [4.174, 8.349, 4.428], [4.174, 12.524, 4.428], [0.0, 4.174, 4.428], [0.0, 8.349, 4.428], [0.0, 0.0, 4.428], [4.227, 6.273, 5.9], [4.168, 10.432, 5.962], [4.131, 2.074, 5.932], [0.009, 6.29, 5.861], [0.006, 10.429, 5.95], [-0.026, 2.066, 5.885], [6.248, 2.073, 7.359], [6.317, 6.34, 7.377], [6.268, 10.42, 7.433], [2.018, 2.041, 7.391], [2.099, 6.26, 7.285], [2.077, 10.368, 7.465], [6.382, 4.198, 8.739], [2.004, 4.176, 8.771], [2.273, 8.234, 8.893], [1.839, -0.025, 8.952], [6.142, 12.53, 8.927], [6.399, 8.41, 9.081], [4.184, 4.626, 9.961], [0.252, 7.618, 10.282], [8.354, 4.68, 10.298], [3.949, 0.203, 10.319], [4.259, 7.508, 10.498], [8.132, 12.512, 10.562], [4.258, 2.508, 11.49], [6.266, 9.661, 11.814], [4.019, 11.297, 12.526], [0.538, 8.988, 12.618], [7.98, 3.369, 12.604], [6.058, 1.046, 12.934], [5.486, 4.689, 12.943], [2.818, 5.734, 13.076], [3.198, 8.559, 13.283], [0.19, 6.175, 13.331], [1.031, 11.612, 13.332], [2.413, 3.054, 13.37], [5.864, 7.585, 13.69], [1.831, 1.015, 15.074], [4.002, 11.8, 15.282], [7.91, 8.892, 15.322], [6.988, 11.914, 15.286], [5.022, 2.754, 15.347], [8.0, 2.75, 15.398], [3.852, 5.86, 15.582], [4.987, 8.719, 15.674], [6.841, 5.599, 15.687], [0.734, 5.728, 17.302], [0.787, 12.018, 17.174], [2.752, 8.868, 17.269], [2.807, 2.507, 17.229], [5.971, 10.408, 17.954], [5.925, 4.134, 18.063], [5.968, 7.265, 18.096], [5.971, 1.015, 17.729], [3.382, 5.731, 18.421], [3.436, 11.977, 18.267], [0.132, 8.853, 18.299], [0.16, 2.556, 18.336], [4.267, 8.854, 20.014], [4.331, 2.489, 19.979], [7.635, 5.697, 20.036], [7.549, 12.027, 19.921], [1.751, 7.288, 20.424], [1.761, 1.007, 20.466], [1.751, 10.422, 20.311], [1.812, 4.128, 20.414], [4.978, 5.693, 21.192], [4.865, 11.96, 21.014], [6.936, 8.876, 21.086], [7.018, 2.584, 21.066]]}, "structure_relaxed_in_r2scan": {"lattice_angstrom": [[8.349, 0.0, 0.0], [0.0, 12.523, 0.0], [-2.254, -0.816, 38.298]], "species": ["Y", "Ge", "Y", "Ge", "Ge", "Ge", "Y", "Y", "P", "P", "Y", "Y", "Y", "Y", "Y", "Y", "Y", "P", "P", "P", "P", "Y", "In", "In", "In", "In", "In", "In", "P", "P", "P", "P", "P", "P", "In", "In", "In", "In", "In", "In", "P", "P", "P", "P", "P", "P", "In", "In", "In", "In", "In", "In", "P", "P", "P", "P", "P", "P", "In", "In", "In", "In", "In", "In", "P", "P", "P", "P", "P", "P", "In", "In", "In", "In", "In", "In", "P", "P", "P", "P", "P", "P", "In", "In", "In", "In", "In", "In", "P", "P", "P", "P", "P", "P", "In", "In", "In", "In", "In", "In", "P", "P", "P", "P", "P", "P", "In", "In", "In", "In", "In", "In", "P", "Y", "P", "P", "P", "Y", "Y", "P", "Y", "Y", "Y", "Y", "P", "P", "Y", "Y", "Ge", "Ge", "Y", "Y", "Ge", "Ge", "Y", "Y", "Y", "Y", "Y", "Y", "Y", "Y", "Ge", "Ge", "Ge", "Ge", "Ge", "Ge", "Ge", "Ge", "Y", "Y", "Y", "Y", "Y", "Y", "Y", "Y"], "cartesian_positions_angstrom": [[1.797, 0.17, -15.526], [4.924, 0.155, -15.447], [6.196, 3.348, -15.418], [3.104, 9.763, -15.491], [3.18, 3.51, -15.366], [5.012, 6.407, -15.368], [6.064, 9.682, -15.366], [2.116, 6.621, -15.266], [-0.072, 8.22, -15.215], [0.036, 4.873, -15.128], [7.088, 0.204, -13.461], [7.293, 6.586, -13.373], [0.861, 9.738, -13.251], [0.824, 3.03, -13.366], [3.942, 1.786, -13.209], [3.887, 11.146, -13.012], [4.165, 5.064, -12.78], [1.497, 0.209, -12.825], [6.439, 3.012, -12.685], [6.26, 9.784, -12.574], [2.26, 7.064, -12.495], [4.164, 8.331, -10.832], [6.464, 6.066, -10.368], [2.531, 2.364, -10.502], [1.909, 10.622, -10.367], [5.514, 1.999, -10.372], [1.103, 6.304, -10.278], [7.294, 10.38, -10.231], [6.271, 8.316, -8.882], [6.356, 12.476, -8.995], [2.124, 8.353, -8.853], [2.026, 4.304, -8.879], [2.134, 0.213, -8.942], [6.192, 4.038, -8.848], [4.223, 12.515, -7.486], [4.122, 4.22, -7.383], [4.192, 8.356, -7.296], [0.056, 12.621, -7.453], [-0.044, 4.097, -7.404], [0.022, 8.352, -7.301], [4.175, 2.08, -5.936], [4.181, 6.267, -5.869], [4.178, 10.48, -5.912], [-0.0, 2.082, -5.866], [-0.006, 6.219, -5.914], [0.005, 10.499, -5.933], [6.262, 10.436, -4.428], [6.262, 2.087, -4.428], [6.262, 6.262, -4.428], [2.087, 10.436, -4.428], [2.087, 2.087, -4.428], [2.087, 6.262, -4.428], [6.262, 0.0, -2.952], [6.262, 4.174, -2.952], [6.262, 8.349, -2.952], [2.087, 0.0, -2.952], [2.087, 4.174, -2.952], [2.087, 8.349, -2.952], [0.0, 8.349, -1.476], [0.0, 12.524, -1.476], [0.0, 4.174, -1.476], [4.174, 8.349, -1.476], [4.174, 12.524, -1.476], [4.174, 4.174, -1.476], [0.0, 10.436, 0.0], [0.0, 2.087, 0.0], [0.0, 6.262, 0.0], [4.174, 10.436, 0.0], [4.174, 2.087, 0.0], [4.174, 6.262, 0.0], [2.087, 6.262, 1.476], [2.087, 10.436, 1.476], [2.087, 2.087, 1.476], [6.262, 6.262, 1.476], [6.262, 10.436, 1.476], [6.262, 2.087, 1.476], [2.087, 8.349, 2.952], [2.087, 0.0, 2.952], [2.087, 4.174, 2.952], [6.262, 8.349, 2.952], [6.262, 0.0, 2.952], [6.262, 4.174, 2.952], [4.174, 4.174, 4.428], [4.174, 8.349, 4.428], [4.174, 12.524, 4.428], [0.0, 4.174, 4.428], [0.0, 8.349, 4.428], [0.0, 0.0, 4.428], [4.219, 6.27, 5.902], [4.16, 10.431, 5.959], [4.126, 2.079, 5.933], [-0.028, 6.282, 5.852], [0.005, 10.433, 5.94], [-0.022, 2.068, 5.88], [6.252, 2.082, 7.356], [6.303, 6.334, 7.41], [6.269, 10.401, 7.432], [2.014, 2.047, 7.407], [2.066, 6.251, 7.264], [2.07, 10.37, 7.476], [6.376, 4.19, 8.757], [1.988, 4.188, 8.773], [2.214, 8.212, 8.858], [1.857, -0.017, 8.968], [6.122, 12.532, 8.899], [6.36, 8.393, 9.073], [4.162, 4.685, 9.957], [0.223, 7.638, 10.322], [8.35, 4.69, 10.337], [3.972, 0.228, 10.351], [4.143, 7.561, 10.526], [8.104, 12.468, 10.52], [4.31, 2.553, 11.478], [6.208, 9.605, 11.758], [4.058, 11.34, 12.549], [0.545, 9.02, 12.587], [8.044, 3.356, 12.621], [6.024, 1.116, 13.005], [5.569, 4.784, 12.85], [2.916, 5.737, 12.992], [3.173, 8.607, 13.364], [0.33, 6.148, 13.427], [1.028, 11.68, 13.346], [2.499, 3.076, 13.417], [5.883, 7.675, 13.673], [1.848, 1.034, 15.095], [4.012, 11.835, 15.304], [7.932, 8.896, 15.285], [6.989, 11.952, 15.329], [5.043, 2.796, 15.355], [8.032, 2.773, 15.396], [3.854, 5.864, 15.544], [5.024, 8.732, 15.707], [6.852, 5.596, 15.704], [0.766, 5.75, 17.278], [0.814, 12.039, 17.171], [2.762, 8.871, 17.233], [2.825, 2.543, 17.208], [6.027, 10.42, 17.913], [5.961, 4.137, 18.073], [5.974, 7.271, 18.08], [5.98, 1.025, 17.735], [3.418, 5.715, 18.424], [3.466, 11.983, 18.265], [0.155, 8.841, 18.3], [0.181, 2.551, 18.345], [4.294, 8.907, 19.972], [4.346, 2.504, 19.956], [7.658, 5.702, 20.011], [7.58, 12.043, 19.9], [1.804, 7.298, 20.43], [1.795, 1.01, 20.486], [1.764, 10.437, 20.3], [1.814, 4.131, 20.378], [5.015, 5.697, 21.192], [4.896, 11.974, 21.012], [6.965, 8.878, 21.058], [7.032, 2.558, 21.076]]}}], "notes_on_the_results": {"notes": ["in cell 1 the two interfaces together are rich in the semiconductor's anions, as the search could choose among a face's endings and add atoms; a real contact with fewer to draw on could have another barrier", "in its cell the two crystals have mixed, so the interface isn't abrupt: the barrier there is that of the mixed layer found, and not of the contact's own crystal and face, and the interface energy includes the heat of that reaction, as far as this thin cell and short search let it go", "the search could add or remove atoms at the chemical potentials given, as if from a reservoir, and the interface energy includes what that gained; had the two crystals been their only source, with pure elements left over, the same cells would give −0.07 J/m², or less if those elements reacted in turn"]}, "run_times": ["structure search with the learned potential PET-MAD (158 atoms): 819 s on 16 vCPUs (AMD EPYC).", "r²SCAN relaxation in our DFT code (158 atoms): 391 s on 16 vCPUs (AMD EPYC).", "r²SCAN single point in our DFT code (158 atoms): 685 s on 16 vCPUs (AMD EPYC)."]}